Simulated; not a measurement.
{"formula": "YbPdP", "space_group": "I4_1md", "property": "Bader charges", "method": {"name": "r²SCAN, with Bader's analysis of the density", "program": "our DFT code", "known_error": "In our tests on over 100 crystals, our DFT code's and VASP's mean charges of an element differed by 0.01 e in the median, and by about 0.3 e at most, in perchlorates, where our DFT code's match a calculation with all the electrons."}, "notes": ["A Bader charge is not an oxidation state: in a salt it's usually smaller, and in an alloy it also counts how the atoms share the space.", "Our own script averages the atoms' charges, and gives any maximum of the density on a bond between two like atoms of a non-metal or metalloid to those atoms.", "Electrons between the atoms, as in an electride, count as an atom's unless the density has a maximum there.", "The values leave out spin–orbit coupling.", "The remaining notes are on the crystal's structure and ground state.", "r²SCAN binds trivalent Yb too weakly, by about 0.6 eV for each Yb atom beyond its usual error, and divalent YbCl₂ by 0.4, in our tests against measurement.", "r²SCAN puts ytterbium's filled 4f states too high, which often closes a gap."], "caution": "The crystal's structure or ground state is in some doubt; see the notes after the results.", "structure": {"cell": {"a": 3.978, "c": 14.476}, "sites": [["Yb", "4a", 0, 0, 0], ["Pd", "4a", 0, 0, 0.4154], ["P", "4a", 0, 0, 0.5791]], "relaxed_in": "r²SCAN", "starting_structure": "a calculated one from the Open Quantum Materials Database"}, "values": {"mean_charges_e": {"Yb": 1.56, "Pd": -0.66, "P": -0.9}, "mean_basin_volumes_Å3": {"Yb": 15.5, "Pd": 20.7, "P": 21.0}}, "ground_state": {"method": "r²SCAN", "program": "our DFT code", "energy_above_hull_meV_per_atom": 20, "magnetic_order": "antiferromagnetic", "kind_of_order_is_decided_in_this_method": false}, "notes_on_the_results": {"notes": ["The remaining notes are on the crystal's structure and ground state.", "The crystal lies 20 meV per atom above another structure of this formula, one built by analogy with a form of GdPdP, in space group P6_3/mmc.", "The magnetic order is undecided, since the lowest states are too close to rank with confidence. Only some starts reach its moments, and DFT often gives such a metal moments that the real one lacks, so this one's may not be real.", "Spin–orbit coupling takes the ground state's density of states at the Fermi level from 1.14 to 2.86 per eV per atom. So large a change may come from a sharp peak, and is then unreliable.", "Spin–orbit coupling takes the ground state's largest spin moment from 0.28 to 0.14 μB.", "Its moment on Yb probably comes from its 4f states lying too high, since divalent Yb has none."]}, "run_times": {"this_property": ["Our DFT code, r²SCAN single point with Bader charges (24 atoms, 200 k-points, spin-polarised): 12 min on 32 vCPUs (Intel Xeon)."]}}